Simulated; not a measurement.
{"formula": "Pt12ZnSb3", "space_group": "P4/mmm", "property": "orbital make-up of the electronic states", "method": {"name": "r²SCAN, with Löwdin's projections of the states", "program": "our DFT code", "known_error": "In our tests on 61 crystals, our DFT code and VASP agreed within 0.05 eV on a centre and 1 point on a share nine times in ten, but another choice of orbitals often changes a share by 10 to 60% of itself, and typically moves a centre by 0.1 eV, or by 0.3 for an early metal's d and 0.7 for a metal's p."}, "notes": ["Our DFT code projects the states on free atoms' orbitals, made orthogonal by Löwdin's method, and our own script averages over energy, so counts and shares are approximate.", "A shell's centre is the mean energy of the middle 80% of its filled states, over all its element's atoms, and its marks are the means around their 10% and 90% points. Its count includes its share of the bonds, so a formally empty shell has one too.", "In our tests against measurement (in arXiv:1505.05245 and arXiv:2007.11150), r²SCAN put the d states of Zn and Cd 1.6 to 3.2 eV too high.", "Energies are from the Fermi level, and states are counted down to −12 eV, or −17 for Zn 3d, Sb 5s and Sb 5p. A shell may have gaps between its marks, so its centre is a mean and needn't be a level. Weight in a distant band can pull a mark far out, and the centre too.", "Densities of states are of both spins, and are converged to about 5%, except beside narrow peaks and in dips. Those at the Fermi level are averaged over about 0.1 eV, so beside a steep edge they take in its tail.", "The rest of the states lies in shells that aren't named, such as most elements' outer s, or in no orbital, as between the atoms. Most metals' empty p shells aren't projected on, so their neighbours' counts and shares take in part of that weight.", "These states are calculated without spin–orbit coupling, which would split Pt 5d and Sb 5p."], "values": {"filled_shells": {"Pt 5d": {"electrons_per_atom": 9.1, "centre_eV": -3.66, "lower_mark_eV": -6.3, "upper_mark_eV": -1.3}, "Zn 3d": {"electrons_per_atom": 10.0, "centre_eV": -7.45, "lower_mark_eV": -7.7, "upper_mark_eV": -6.3}, "Sb 5s": {"electrons_per_atom": 1.7, "centre_eV": -10.64, "lower_mark_eV": -12.8, "upper_mark_eV": -2.1}, "Sb 5p": {"electrons_per_atom": 3.0, "centre_eV": -6.22, "lower_mark_eV": -8.3, "upper_mark_eV": -2.7}}, "states_at_the_fermi_level_per_eV_per_atom": 0.41, "mean_states_per_eV_per_atom_in_ranges_from_the_fermi_level": {"−1.5 to 0 eV": 0.53, "−0.3 to 0 eV": 0.43, "0 to 0.3 eV": 0.58, "0 to 1.5 eV": 0.53}, "shares_at_the_fermi_level_percent": {"Pt 5d": 80, "Sb 5p": 14, "Sb 5s": 2, "the rest": 5}, "states_at_the_fermi_level_per_eV_per_atom_of_its_element": {"Pt 5d": 0.44, "Zn 3d": 0.002, "Sb 5s": 0.042, "Sb 5p": 0.3}}, "structure": {"cell": {"a": 4.021, "c": 16.027}, "sites": [["Pt", "1a", 0, 0, 0], ["Pt", "1b", 0, 0, 0.5], ["Pt", "2g", 0, 0, 0.2513], ["Pt", "4i", 0, 0.5, 0.1186], ["Pt", "4i", 0, 0.5, 0.3746], ["Zn", "1c", 0.5, 0.5, 0], ["Sb", "1d", 0.5, 0.5, 0.5], ["Sb", "2h", 0.5, 0.5, 0.2355]], "relaxed_in": "r²SCAN", "starting_structure": "a calculated one from the Alexandria database"}, "ground_state": {"method": "r²SCAN", "program": "our DFT code", "energy_above_hull_meV_per_atom": 81, "magnetic_order": "none"}, "notes_on_the_results": {"notes": ["Within 1.5 eV of the Fermi level the density of states, per eV and atom and averaged over about 0.1 eV, is highest (0.99) at the lower end of that range. Within 1.5 eV of the Fermi level it is lowest (0.34) at +1.35 eV.", "The remaining notes are on the crystal's structure and ground state.", "Spin–orbit coupling takes the ground state's density of states at the Fermi level from 0.41 to 0.31 per eV per atom."]}, "run_times": {"this_property": ["Our DFT code, r²SCAN single point with density of states (16 atoms, 243 k-points, 1,024-point k-mesh for the density of states): 62 s on 16 vCPUs (Intel Xeon)."]}}